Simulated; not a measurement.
{"formula": "Rb3IrO4", "space_group": "I4/mmm", "property": "orbital make-up of the electronic states", "method": {"name": "r²SCAN, with Löwdin's projections of the states", "program": "our DFT code", "known_error": "In our tests on 61 crystals, our DFT code and VASP agreed within 0.05 eV on a centre and 1 point on a share nine times in ten, but another choice of orbitals often changes a share by 10 to 60% of itself, and typically moves a centre by 0.1 eV, or by 0.3 for an early metal's d and 0.7 for a metal's p."}, "notes": ["Our DFT code projects the states on free atoms' orbitals, made orthogonal by Löwdin's method, and our own script averages over energy, so counts and shares are approximate.", "A shell's centre is the mean energy of the middle 80% of its filled states, over all its element's atoms, and its marks are the means around their 10% and 90% points. Its count includes its share of the bonds, so a formally empty shell has one too.", "What a shell has below the lowest energy that is counted, as in the 2s bands of N, O and F, is left out, so its count can be short.", "Energies are from the valence-band top, and states are counted down to −12 eV, or −17 for Rb 4p. A shell may have gaps between its marks, so its centre is a mean and needn't be a level. Weight in a distant band can pull a mark far out, and the centre too.", "The shares of the highest filled and the lowest empty state are means over any states that are degenerate with them. Those within 0.3 eV can differ, since a flatter band nearby can outweigh that state.", "The rest of the states lies in shells that aren't named, such as most elements' outer s, or in no orbital, as between the atoms. Most metals' empty p shells aren't projected on, so their neighbours' counts and shares take in part of that weight.", "These states are calculated without spin–orbit coupling, which would split Ir 5d and Rb 4p.", "The remaining notes are on the crystal's structure and ground state.", "The magnetic orders were compared without spin–orbit coupling, which is strong on Ir, and can change which is lowest.", "r²SCAN can choose the wrong magnetic order, or give one to a crystal that really has none."], "caution": "The crystal's structure or ground state is in some doubt; see the notes after the results.", "structure": {"cell": {"a": 6.542, "c": 7.416}, "sites": [["Rb", "2a", 0, 0, 0], ["Rb", "4d", 0, 0.5, 0.25], ["Ir", "2b", 0, 0, 0.5], ["O", "8h", 0.2999, 0.2999, 0]], "relaxed_in": "r²SCAN", "starting_structure": "a calculated one, made by putting other elements into a structure from the Materials Project or the Crystallography Open Database and relaxing it with the learned potential PET-OMat"}, "values": {"filled_shells": {"Rb 4p": {"electrons_per_atom": 6.0, "centre_eV": -10.45, "lower_mark_eV": -10.9, "upper_mark_eV": -10.1}, "Ir 5d": {"electrons_per_atom": 6.4, "centre_eV": -4.18, "lower_mark_eV": -6.1, "upper_mark_eV": -0.6}, "O 2p": {"electrons_per_atom": 5.0, "centre_eV": -2.81, "lower_mark_eV": -5.7, "upper_mark_eV": -0.9}}, "shares_within_0.3_eV_of_the_valence_band_top_percent": {"O 2p": 57, "Ir 5d": 40, "the rest": 3}, "shares_within_0.3_eV_of_the_conduction_band_bottom_percent": {"O 2p": 50, "Ir 5d": 43, "the rest": 6}, "shares_of_the_highest_filled_state_percent": {"O 2p": 59, "Ir 5d": 40, "the rest": 2}, "shares_of_the_lowest_empty_state_percent": {"Ir 5d": 45, "O 2p": 44, "the rest": 12}}, "ground_state": {"method": "r²SCAN", "program": "our DFT code", "energy_above_hull_meV_per_atom": 0, "magnetic_order": "antiferromagnetic", "kind_of_order_is_decided_in_this_method": false}, "notes_on_the_results": {"notes": ["The highest energy at which Rb 4p holds most of the states is −10.01 eV, and the next band begins 3.60 eV above that.", "The remaining notes are on the crystal's structure and ground state.", "The magnetic order is undecided, since the lowest states are too close to rank with confidence.", "The gap depends on the order: in r²SCAN and on the same k-points, another state, with a net moment of 2.0 μB per formula unit, has a gap that is 0.18 eV narrower.", "Without a U, the gap in r²SCAN of a compound with moments on an open d shell can be several times too narrow."]}, "run_times": {"this_property": ["Our DFT code, r²SCAN single point with density of states (16 atoms, 108 k-points, 600-point k-mesh for the density of states, spin-polarised): 1.9 min on 16 vCPUs (Intel Xeon)."]}}